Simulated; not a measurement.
{"formula": "K2Ag2SiS4", "space_group": "Fddd", "property": "spin–orbit splittings at the band edges", "method": {"name": "r²SCAN with spin–orbit coupling", "program": "dft", "known_error": "In our tests on 11 semiconductors with no atom heavier than tellurium, r²SCAN's split-off energies were typically 5% under the measured ones (in Carrier and Wei, arXiv:cond-mat/0403409), while its gaps are usually too narrow, and its spin splittings have had only one test against measurement (Sakano et al., arXiv:1205.3005)."}, "notes": ["The bands, and so the gap, were made self-consistent with spin–orbit coupling, with no atom moved.", "The crystal has an inversion, which with time reversal keeps every level twofold, so no band's spins are split.", "The remaining notes are on the crystal's structure and ground state.", "r²SCAN puts Cu's and Ag's filled d levels too high, so such a compound's gap is typically 0.6 to 1.1 eV too narrow, and can close."], "structure": {"origin_choice": 2, "cell": {"a": 6.337, "b": 13.265, "c": 21.001}, "sites": [["K", "16g", 0.125, 0.125, 0.3116], ["Ag", "16g", 0.125, 0.125, 0.5528], ["Si", "8a", 0.125, 0.125, 0.125], ["S", "32h", 0.0604, 0.276, 0.4333]], "relaxed_in": "r²SCAN", "starting_structure": "a guess, made by putting other elements into another crystal's structure, and relaxing or resizing it with learned potentials"}, "values": {"r²SCAN_gap_without_the_coupling_eV": 2.71, "r²SCAN_gap_with_the_coupling_eV": 2.7, "valence_top_at": "Γ", "conduction_bottom_at": "Γ", "valence_spin_splitting_meV": 0, "valence_spin_splitting_coefficient_α_eV_Å": 0, "conduction_spin_splitting_meV": 0, "conduction_spin_splitting_coefficient_α_eV_Å": 0}, "ground_state": {"method": "r²SCAN", "program": "dft", "energy_above_hull_meV_per_atom": 0, "magnetic_order": "none"}, "notes_on_the_results": {"notes": ["Without the coupling, neither edge is a threefold level that lies clear of the other bands, so no split-off energy is given."]}, "run_times": {"this_property": ["r²SCAN+SOC single point with band energies (18 atoms, 24 k-points, with a search for the band edges over many further k-points): 34 s on 16 vCPUs (Intel Xeon)."]}}